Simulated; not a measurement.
{"formula": "Mg4Mo3O12", "space_group": "Pnma", "property": "pair of antisites", "of": {"defect": "Mg and Mo on each other's sites", "charge": 0}, "method": {"name": "r²SCAN+U (U = 2.7 eV on Mo) supercell, relaxed in a fixed cell", "program": "dft", "known_error": "It wasn't checked against measurement; in our tests larger cells changed it by up to 0.52 eV, and may change it by more where the two atoms aren't neighbours or leave their sites."}, "notes": ["Those differ slightly, which adds to the error of any difference between the runs, and can by itself fail a check.", "Only the neutral defect was calculated, though in a crystal with a gap a charged one may cost less.", "An element's sites are numbered in the order in which the structure lists them.", "The remaining notes are on the crystal's structure and ground state.", "The gap in r²SCAN+U may be too narrow, but a U on Mo or W can also open a gap in a crystal that is really a metal.", "r²SCAN+U can choose the wrong magnetic order, or give one to a crystal that really has none.", "A U can give moments to a compound with one d electron that really has none, as it does the metal SrVO₃, and VO₂, whose ions really pair."], "values": {"energy_to_exchange_two_nearby_atoms_eV": null}, "structure": {"cell": {"a": 5.145, "b": 10.599, "c": 17.074}, "sites": [["Mg", "4c", 0.0766, 0.25, 0.2495], ["Mg", "4c", 0.2775, 0.25, 0.6969], ["Mg", "8d", 0.2379, 0.0709, 0.5264], ["Mo", "4c", 0.2736, 0.25, 0.0548], ["Mo", "8d", 0.2163, 0.0343, 0.8329], ["O", "4c", 0.0611, 0.25, 0.5052], ["O", "4c", 0.3356, 0.25, 0.156], ["O", "8d", 0.0229, 0.6245, 0.2764], ["O", "8d", 0.0434, 0.623, 0.1201], ["O", "8d", 0.0815, 0.1154, 0.0362], ["O", "8d", 0.0838, 0.0045, 0.4227], ["O", "8d", 0.1757, 0.6215, 0.7916]], "relaxed_in": "r²SCAN+U (U = 2.7 eV on Mo)", "starting_structure": "a calculated one from the Materials Project"}, "ground_state": {"method": "r²SCAN+U", "program": "dft", "energy_above_hull_meV_per_atom": 58, "magnetic_order": "antiferromagnetic"}, "notes_on_the_results": {"notes": ["Its energy isn't settled. It changes the moments of atoms over 5.0 Å away by up to 0.5 μB, so the supercell has left the crystal's magnetic state. In a supercell of 152 atoms that repeats every 10.3 Å, the calculation gave 2.01 eV for the exchange of Mg2–Mo2 (3.25 Å). Relaxed again without the swap, the supercell stays 0.17 eV above the undistorted crystal, so the swap is set against the undistorted one, with only 0.05 eV taken off for that. The cell's net moment changed by 2.00 μB. A lone swap's energy in this crystal may be very different, so nothing here counts as a value. A learned potential (PET-OMat) gave DFT its first guess."]}, "run_times": {"this_property": ["Choice of a supercell: 2 s on 16 vCPUs (AMD EPYC).", "The learned potential PET-OMat, relaxations of a supercell with an antisite pair (152 atoms, 15 defect positions): 5.7 min on 16 vCPUs (Intel Xeon).", "r²SCAN+U relaxation in a fixed cell, 30 runs (152 atoms, 4 k-points, spin-polarised): from 2.8 min (6 steps) to 15 min (14 steps) on 16 vCPUs, summing to 3.3 h.", "r²SCAN+U single point, 24 runs (152 atoms, spin-polarised): from 68 s (4 k-points) to 3.0 min (8 k-points) on 16 vCPUs, summing to 48 min.", "r²SCAN+U single point, 2 runs (76 atoms, spin-polarised): 2.2 min (8 k-points) and 3.3 min (16 k-points) on 4 vCPUs.", "r²SCAN+U single point (152 atoms, 8 k-points, spin-polarised): 20 min on 16 vCPUs (AMD EPYC).", "Together these used 72 vCPU-hours.", "Its runs, timed or not, include those on the perfect crystal."]}}